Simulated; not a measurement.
{"material": "rutile TiO₂ with 1 Zn for Ti and 2 Sb for Ti in 16 formula units, in the lowest arrangement found, stress-free", "wanted": "its permittivity, soft modes and gap, as a capacitor's dielectric", "series": ["rutile TiO₂ with 1 Zn for Ti in 16 formula units, made neutral, in the lowest arrangement found, stress-free: what makes it neutral changes", "rutile TiO₂ with n times 1 Zn for Ti and 2 Sb for Ti, in the lowest arrangement found, stress-free: the share changes", "rutile TiO₂ with 1 M for Ti and 2 Sb for Ti in 16 formula units, in the lowest arrangement found, stress-free: M changes", "rutile TiO₂ with 1 Zn for Ti and 2 M for Ti in 16 formula units, in the lowest arrangement found, stress-free: M changes"], "method": "Plane-wave PAW DFT in VASP 6.6.1 (a patched build, r10), at 0 K and without spin, in a neutral periodic cell, Ti₁₃ZnSb₂O₃₂. It has a cutoff of 600 eV, mostly the GW potentials, a correction for Pulay stress, and 8 k-points, moved a quarter of a step off Γ. The learned potential PET-MAD relaxed all 27 distinct arrangements of the added and missing atoms. It then searched for distortions from 201 shaken starts, and PBEsol relaxed its lowest 7 minima and went on from the lowest. The arrangements had two searches, of which the second and longer favoured symmetric ones, and replaced the first only if PBEsol put it 3 meV per formula unit lower. Each functional relaxed the atoms and the lattice itself, and went on downhill wherever a vibration at Γ was unstable, alone or with a strain, whose stiffness was taken from the learned potential. So only distortions with this cell's period were tried. Force constants are by central differences: along all 141 directions in PBEsol, and along the soft and polar ones (21 in r²SCAN+rVV10 and 16 in the LDA) in the others, with PBEsol's between the rest. Optical permittivities and Born charges are by perturbation theory, which VASP doesn't have for meta-GGAs. So each permittivity that is labelled r²SCAN+rVV10 has that functional's structure and forces, but PBEsol's optical part and Born charges on that structure. For fields of 1 MV/cm, the atoms are relaxed at fixed strain under the field's forces on their zero-field Born charges, with the symmetry that the field leaves. Gaps are on a finer mesh through Γ. A hybrid's is for the r²SCAN+rVV10 structure, as PBEsol's gap there plus the hybrid's change from it on a coarse mesh. The dielectric-dependent hybrid is PBE0 with its share of exact exchange set to 1 over PBEsol's mean optical permittivity there. In r²SCAN+rVV10 the force on an atom of Zn has a numerical ripple as it crosses the real-space grid. That was measured by sliding the whole crystal rigidly, at one k-point, and taken off the force constants, though some of it remains in the structure and in the values in a field. ", "definitions": "Permittivities are relative and at fixed strain, for one domain with classical ions at 0 K, and have no part from moving walls, hopping defects or carriers. a, b and c are the conventional axes of the ideal rutile structure, as this cell deforms them. Where it shears them, values along a, b and c are along the three perpendicular directions that lie nearest to them. A mean is a third of the trace. A numerical range is for every force constant being 0.1 eV/Å² stiffer or softer, and a permittivity is given as over a value where a direction that carries a dipole is too flat to resolve. The permittivity between two fields is the change in electric displacement over the change in field, each applied to the relaxed cell. An axis's soft mode is the lowest transverse vibration that gives at least a tenth of the ions' permittivity along it, or else the one that gives most. Where several give about a tenth, a slight change in the forces can change which that is. A negative frequency is an imaginary one. A polar distortion is one that allows a polarisation which the ions on their ideal sites wouldn't, and may be only a dopant's off-centring. Shifts are from the nearest ideal sites, less the anions' mean shift. Their polarisation has no part from the electrons, and includes that of the atoms that move around a dopant or vacancy, which isn't ferroelectricity. Space groups hold within 0.012 Å, and coordinations are Hoppe's effective ones. A cell's framework is the bonds of the cations on Ti's sites, up to 1.3 times each one's mean length. The cell counts as its phase while it keeps most of the ideal framework's bonds, gains few others, and keeps roughly its shape, so it may be tilted, distorted, or rebuilt around a dopant.", "known_errors": ["Against measurements, where the first method is judged by marks that were set beforehand. In these checks alone, a cell with any polar distortion counts as having a 1/ε of 0, since none of the measured crystals is ferroelectric.", "1/ε of rutile, anatase, SnO₂ and GeO₂ at room temperature, in r²SCAN+rVV10, PBEsol and the LDA: 7 values are off by a mean 27%, 31% and 21%, or with signs −23%, −31% and −19% (mark 20%). That misses.", "1/ε of rutile, titanates and BaZrO₃ under 50 K, in r²SCAN+rVV10, PBEsol and the LDA: 6 values are off by a mean 32%, 49% and 31%, or with signs −27%, −49% and −2.7% (mark 20%). That misses.", "1/ε between undoped oxides or their axes, in r²SCAN+rVV10, PBEsol and the LDA: 20 changes are off by 23%, 24% and 26% of their mean size (mark 50%); the sign is right in 20, 20 and 20 of 20 (mark 80%). That passes. Scored again afterwards, with each polar cell's own permittivity: 20 changes are off by 24%, 26% and 26% of their mean size; the sign is right in 20, 19 and 20 of 20.", "1/ε with doping or alloying, in rutile, perovskites and MgO, where Al in rutile has only a sign, in r²SCAN+rVV10, PBEsol and the LDA: 7 changes are off by 132%, 122% and 136% of their mean size (mark 50%); the sign is right in 8, 5 and 7 of 10 (mark 80%). That misses. Scored again afterwards, with each polar cell's own permittivity: 7 changes are off by 62%, 72% and 63% of their mean size; the sign is right in 8, 6 and 7 of 10.", "SrTiO₃'s permittivity between ±1 MV/cm at room temperature, from a fit that is probably extrapolated, and which of two directions in rutile a field lowers more, in r²SCAN+rVV10, PBEsol and the LDA: 1 value is off by 39%, 54% and 17%, or with signs 39%, 54% and 17% (mark 30%); the sign is right in 1, 1 and 1 of 1 (mark 100%). That misses.", "Undoped oxides' soft modes at room temperature, in r²SCAN+rVV10, PBEsol and the LDA: 11 values are off by a mean 17%, 27% and 15%, or with signs −14%, −27% and −9% (mark 15%). That misses.", "Undoped oxides' lattice constants at room temperature, in r²SCAN+rVV10, PBEsol and the LDA: 12 values are off by a mean 0.2%, 0.3% and 1.2%, or with signs −0.2%, −0.3% and −1.2% (mark 0.5%). That passes.", "Undoped oxides' optical permittivity, which for the first method is PBEsol's on its structure, in r²SCAN+rVV10, PBEsol and the LDA: 7 values are off by a mean 15%, 16% and 15%, or with signs 15%, 16% and 15% (mark 10%). That misses.", "Undoped oxides' gaps, mostly optical ones, in HSE06, the dielectric-dependent hybrid, r²SCAN+rVV10, PBEsol and the LDA: 18 values are off by a mean 8%, 6%, 29%, 42% and 40%, or with signs −2.6%, 3.0%, −29%, −42% and −40% (mark 10%); 11 changes are off by 38%, 20%, 38%, 48% and 43% of their mean size (mark 50%); the sign is right in 10, 11, 10, 9 and 10 of 11 (mark 80%). That passes.", "Undoped rutile TiO₂ is much too soft here. Its permittivity in r²SCAN+rVV10 is about 270 along a and 440 along c, against a measured 90 and 167 at room temperature, and 115 and 251 at 4 K (Samara and Peercy). So it probably turns polar too readily with strain or dopants. In PBEsol even the stress-free crystal distorts, by its vibration at (½, ½, ¼), which the real one doesn't.", "A ferroelectric cell's permittivity is that of one frozen domain. So a dopant or strain that makes it more polar can lower it here, and yet raise it at room temperature, by bringing the Curie point nearer. No such permittivity has a check against measurements.", "A finer k-mesh moved a soft mode's force constant by up to 0.1 eV/Å² in rutile, anatase and SrTiO₃, which is about 3% of a permittivity of 100, and 30% of one of 1,000. Equivalent axes can differ by as much. Four cases were repeated whole on finer meshes, which moved their gaps by under 1%.", "In the first 63 repeats in Quantum ESPRESSO, with other potentials, PBEsol's 1/ε differed by a median 3%. Soft crystals differed more: KTaO₃'s permittivity was about 330 here and 2,500 there, and BaO's 109 and 75.", "A doped cell is one arrangement, and not an average over them. So the arrangement, and the cell's shape, can decide the sign of a change, and of a trend with the share.", "The learned potential slightly favours polar forms. Of the first 135 cells that were searched again from another seed, two ended lower, by 1 and 4 meV per formula unit. "], "doubts": ["Some of these results are doubtful; see the notes after them."], "principal_static_permittivities": {"PBEsol": [87.9, 111, 452]}, "its_share_of_the_ions'_permittivity": {"PBEsol": [0.18, 0.22, 0.67]}, "the_cell's_lowest_and_highest_optical_vibration_per_cm": {"PBEsol": [50, 809]}, "gap_eV": {"PBEsol": 1.91, "HSE06": 3.44, "dielectric-dependent hybrid": 3.17}, "dielectric-dependent_hybrid's_share_of_exact_exchange": 0.143, "space_group": {"r²SCAN+rVV10": "P1, with a polar distortion", "PBEsol": "P1, with a polar distortion", "LDA": "Fmm2, barely polar"}, "a_b_c_A": {"PBEsol": [4.621, 4.625, 2.97]}, "angles_deg": {"PBEsol": [90.0, 90.0, 90.2]}, "volume_per_formula_unit_A3": {"PBEsol": 31.73}, "polarisation_of_the_ions'_shifts_by_formal_charges_uC_per_cm2": {"PBEsol": 9.4}, "saddles_that_it_left": {"PBEsol": ["Cm, with a vibration of 53i per cm, for a gain of 0.20 meV per formula unit"]}, "notes_on_the_results": {"doubts": ["In r²SCAN+rVV10, PBEsol and the LDA a vibration that carries a dipole is so soft that the static permittivity along c (the most polarisable axis in PBEsol) is uncertain by more than 20%.", "The cell has a polar distortion in r²SCAN+rVV10 and PBEsol but not in the LDA, so their static permittivities may lie on opposite sides of a polar instability.", "In r²SCAN+rVV10 and PBEsol the cell is polar, so its permittivity may be a frozen ferroelectric's, and far from that at room temperature."]}, "run_times": ["a search with the learned potential PET-MAD, 3 runs (48 atoms): 239 to 498 s each on 16 vCPUs (AMD EPYC).", "a search with the learned potential PET-MAD, 3 runs (48 atoms): 227 to 358 s each on 32 vCPUs (AMD EPYC, Intel Xeon).", "PBEsol relaxation in VASP, 29 runs (48 atoms): 160 to 1,326 s each on 32 vCPUs (AMD EPYC, Intel Xeon).", "PBEsol forces on displaced atoms in VASP, 44 runs (48 atoms): 1,567 to 3,581 s each on 32 vCPUs (AMD EPYC, Intel Xeon).", "r²SCAN+rVV10 relaxation in VASP, 7 runs (48 atoms): 894 to 3,181 s each on 32 vCPUs (AMD EPYC, Intel Xeon).", "PBEsol permittivity and Born charges by perturbation theory in VASP, 3 runs (48 atoms): 2,822 to 5,516 s each on 32 vCPUs (AMD EPYC, Intel Xeon).", "r²SCAN+rVV10 forces on displaced atoms in VASP, 16 runs (48 atoms): 909 to 3,155 s each on 32 vCPUs (AMD EPYC, Intel Xeon).", "r²SCAN+rVV10 forces on a crystal that slides across the grid in VASP, 3 runs (48 atoms): 1,284 to 3,464 s each on 16 vCPUs (Intel Xeon).", "r²SCAN+rVV10 relaxation under constant forces in VASP, 8 runs (48 atoms): 1,738 to 5,603 s each on 32 vCPUs (AMD EPYC).", "r²SCAN+rVV10 levels on a fine mesh in VASP (48 atoms): 1,771 s on 32 vCPUs (AMD EPYC).", "PBEsol relaxation under constant forces in VASP, 5 runs (48 atoms): 392 to 1,533 s each on 32 vCPUs (AMD EPYC, Intel Xeon).", "PBEsol levels on a fine mesh in VASP, 4 runs (48 atoms): 627 to 1,200 s each on 32 vCPUs (AMD EPYC, Intel Xeon).", "LDA relaxation in VASP, 4 runs (48 atoms): 151 to 1,288 s each on 32 vCPUs (AMD EPYC, Intel Xeon).", "LDA forces on displaced atoms in VASP, 7 runs (48 atoms): 264 to 2,264 s each on 32 vCPUs (AMD EPYC, Intel Xeon).", "LDA permittivity and Born charges by perturbation theory in VASP (48 atoms): 6,957 s on 32 vCPUs (AMD EPYC).", "LDA relaxation under constant forces in VASP, 4 runs (48 atoms): 514 to 1,570 s each on 32 vCPUs (AMD EPYC, Intel Xeon).", "LDA levels on a fine mesh in VASP (48 atoms): 1,069 s on 32 vCPUs (AMD EPYC).", "HSE06 single point in VASP, 3 runs (48 atoms): 1,548 to 2,178 s each on 32 vCPUs (AMD EPYC, Intel Xeon).", "dielectric-dependent hybrid single point in VASP (48 atoms): 2,049 s on 32 vCPUs (AMD EPYC)."]}